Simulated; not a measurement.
{"formula": "Ca3Zr2O7", "space_group": "Cmcm", "property": "Seebeck coefficient against doping and temperature", "of": {"carriers": "electrons"}, "method": {"name": "Boltzmann equation at a constant relaxation time, on r²SCAN's bands with spin–orbit coupling", "program": "The DFT code and BoltzTraP2 26.3.1", "known_error": "In our only tests with gaps over 1 eV in r²SCAN, on three oxides and TiCoSb, whose gaps reach 2.2 eV, it fell short of all 14 measured coefficients, typically by a third. Our checks add no k-points between the lines that a note describes, so a value can occasionally be off by several times what they show, above all where many bands cross near an edge, as in a supercell."}, "notes": ["Each mass is that of one parabolic band with as many electrons and the same conductivity or Seebeck coefficient.", "While one sign of carrier conducts, the coefficient depends on how the relaxation time changes with energy, and not on its length. The second set of values has scattering in proportion to the density of states, which in doped crystals missed measurements by more, nearly always falling short, and sometimes had the wrong sign.", "The highest power factor is sought among the dopings of 10¹⁷ to 10²¹ per cm³ that give the coefficient the carriers' own sign, and leave the Fermi level within 0.5 eV of the gap.", "Doping only moves the Fermi level in the static crystal's bands, which is crude at 10²¹ per cm³. Phonon drag and polarons are left out, and whether the crystal can be so doped or so heated isn't calculated.", "The remaining notes are on the crystal's structure and ground state.", "The gap in r²SCAN is typically 20 to 30% too narrow, by our tests."], "caution": "Some of these results are doubtful; see the notes after them.", "values": {"net_doping_per_cm3": [1e+18, 1e+19, 1e+20, 1e+21], "seebeck_coefficient_microvolt_per_K": {"300 K": [-499, -303, -122, -32], "600 K": [-583, -386, -196, -61], "900 K": [-636, -438, -245, -85]}, "seebeck_coefficient_with_scattering_by_density_of_states_microvolt_per_K": {"300 K": [-456, -263, -104, -27], "600 K": [-544, -346, -158, -45], "900 K": [-591, -393, -200, -61]}, "seebeck_coefficient_by_axis_microvolt_per_K": {"a": {"300 K": [-434, -236, -48, 5], "600 K": [-496, -298, -104, 3], "900 K": [-538, -340, -145, -14]}, "b": {"300 K": [-502, -306, -124, -32], "600 K": [-586, -388, -197, -61], "900 K": [-638, -440, -246, -85]}, "c": {"300 K": [-501, -305, -124, -32], "600 K": [-585, -387, -196, -61], "900 K": [-637, -439, -246, -85]}}, "conductivity_over_relaxation_time_1e18_per_ohm_m_s": {"300 K": [0.037, 0.37, 3.6, 32], "600 K": [0.035, 0.35, 3.5, 31], "900 K": [0.034, 0.34, 3.4, 30]}, "conductivity_over_relaxation_time_by_axis_1e18_per_ohm_m_s": {"a": {"300 K": [0.004, 0.037, 0.2, 0.24], "600 K": [0.002, 0.02, 0.14, 0.24], "900 K": [0.0013, 0.012, 0.097, 0.24]}, "b": {"300 K": [0.049, 0.49, 4.8, 43], "600 K": [0.047, 0.47, 4.7, 43], "900 K": [0.046, 0.46, 4.5, 42]}, "c": {"300 K": [0.059, 0.59, 5.8, 52], "600 K": [0.057, 0.57, 5.6, 51], "900 K": [0.055, 0.55, 5.4, 50]}}, "fermi_level_above_the_conduction_band_bottom_eV": {"300 K": [-0.08, -0.02, 0.06, 0.33], "600 K": [-0.22, -0.1, 0.04, 0.32], "900 K": [-0.38, -0.2, -0.01, 0.32]}, "conductivity_mass_in_electron_masses": {"300 K": [0.76, 0.76, 0.79, 0.89], "600 K": [0.8, 0.8, 0.81, 0.9], "900 K": [0.83, 0.83, 0.84, 0.93]}, "seebeck_mass_in_electron_masses": {"300 K": [1.0, 1.0, 1.0, 1.1], "600 K": [1.0, 1.0, 1.0, 1.0], "900 K": [1.0, 1.0, 1.0, 0.99]}, "highest_power_factor_over_relaxation_time_1e10_W_per_m_K2_s": {"300 K": 5.6, "600 K": 15, "900 K": 26}, "doping_at_that_power_factor_per_cm3": {"300 K": 7e+19, "600 K": 4e+20, "900 K": 4e+20}, "seebeck_coefficient_at_that_power_factor_microvolt_per_K": {"300 K": -150, "600 K": -104, "900 K": -138}, "gap_of_these_bands_eV": 4.06}, "structure": {"cell": {"a": 19.847, "b": 5.753, "c": 5.738}, "sites": [["Ca", "4c", 0, 0.2217, 0.25], ["Ca", "8g", 0.1923, 0.2435, 0.25], ["Zr", "8g", 0.1014, 0.745, 0.25], ["O", "4c", 0, 0.6296, 0.25], ["O", "8e", 0.0763, 0, 0], ["O", "8e", 0.3726, 0, 0], ["O", "8g", 0.2008, 0.8529, 0.25]], "relaxed_in": "r²SCAN", "starting_structure": "a calculated one from the Materials Project"}, "ground_state": {"method": "r²SCAN", "program": "dft", "energy_above_hull_meV_per_atom": 61, "magnetic_order": "none"}, "notes_on_the_results": {"notes": ["The bands have a gap of 4.06 eV, against a gap of 4.06 eV without spin–orbit coupling.", "Within 0.3 eV of their bottom, the conduction bands have minima at Γ (one valley) and at the zone-boundary point k = (1, 0, 0) (one valley, 0.19 eV higher). Here k is in the reciprocal axes of the conventional cell. Valleys with a barrier of under 15 meV between them count as one. Where two bands cross, the interpolation can make the crossing look like a valley.", "The sums count the calculated bands' states within 1.2 eV of the band edges, with BoltzTraP2's limit on the Fermi function's argument (fd._FD_XMAX) set to 60. For the second set, our script finds the mean squared velocity at each energy in bins of 0.005 meV, on up to eight randomly shifted k-meshes.", "BoltzTraP2 interpolated the bands from 507 k-points that symmetry leaves distinct, and misses further points near the edges by about 1 meV. The crystal's lattice planes lie up to 9.9 Å apart, so each k-point near a band edge was put on a line of 16 across the zone, at right angles to those planes. As a check, the sums were repeated with lines of half as many, and with a Fourier series that is smoother from one line to the next, each time with other random shifts. That changes the given tables of Seebeck coefficients and conductivities by 1% or less, with a coefficient's size taken as at least 86 μV/K and at most 500.", "The values without an axis are for grains of all orientations side by side. It can conduct under 5% as well along a as it does at best, so the coefficient there is of little use.", "The remaining notes are on the crystal's structure and ground state.", "Another structure of this formula, one built by analogy in space group Cmc2_1, lies 37 meV per atom below the crystal."]}, "run_times": {"this_property": ["r²SCAN+SOC single point with band energies, 3 runs (24 atoms, 32 k-points): from 34 s (bands at 35 k-points) to 73 s (bands at 90 k-points) on 16 vCPUs (AMD EPYC), summing to 2.5 min.", "r²SCAN+SOC single point with band energies, 2 runs (24 atoms, 32 k-points): 2.5 min (bands at 189 k-points) and 2.7 min (bands at 188 k-points) on 16 vCPUs (Intel Xeon).", "BoltzTraP2, band interpolation and Boltzmann transport, 3 runs (24 atoms, 24 bands): from 27 s to 34 s (both of those: 507 irreducible k-points) on 4 vCPUs (AMD EPYC), summing to 89 s.", "BoltzTraP2, band interpolation and search for valleys (24 atoms, 24 bands, 136 irreducible k-points): 3 s on 4 vCPUs (AMD EPYC).", "Together these used 2.2 vCPU-hours."]}}